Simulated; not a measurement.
{"formula": "InSnF3", "space_group": "Cm", "property": "Raman spectrum", "method": {"name": "harmonic modes at Γ, from force constants by displacements in r²SCAN+rVV10, and Born charges and Raman tensors by perturbation theory in r²SCAN, with Placzek's formula for a powder's areas at 532 nm and 300 K, off resonance", "program": "The DFT code, with our own scripts for the modes, their symmetries and their areas", "known_error": "In our tests on 40 insulators, half of 110 measured Raman lines were met within 1.4%, and nine in ten within 7%; the line of largest area was the one that is measured strongest in 8 of 10 crystals (whose spectra we took from memory), and no efficiency was set against a measured one."}, "notes": ["Strongest means of largest area. Widths aren't calculated, and a narrow line may stand taller.", "Only a few kinds of bond are examined in naming a mode's motion, so it may also stretch others.", "Wavevectors q are in the reciprocal axes of the conventional cell.", "The values leave out spin–orbit coupling.", "The remaining notes are on the crystal's structure and ground state.", "The gap of a halide in r²SCAN+rVV10 is typically 25 to 35% too narrow, by our tests."], "caution": "Some of these results are doubtful; see the notes after them.", "structure": {"cell": {"a": 8.89, "b": 4.154, "c": 6.189, "beta": 122.66}, "sites": [["In", "2a", 0, 0, 0], ["Sn", "2a", 0.4859, 0, 0.4767], ["F", "2a", 0.0701, 0, 0.64], ["F", "2a", 0.5484, 0, 0.8588], ["F", "2a", 0.7519, 0, 0.5947]], "relaxed_in": "r²SCAN+rVV10", "starting_structure": "a calculated one, made by putting other elements into a structure from the Materials Project or the Crystallography Open Database and relaxing it with the learned potential PET-OMat"}, "values": {"lines_allowed_by_symmetry": 12, "strongest_line_cm-1": 69, "strongest_line_percent_of_area": 40, "strongest_line_efficiency_1e-9_per_cm_per_sr": 1800, "total_efficiency_1e-9_per_cm_per_sr": 4400, "lines": [{"frequency_cm-1": 59, "symmetry": "A″", "area_percent_of_strongest": 97, "kinetic_energy_and_motion": "Sn 57%, In 38%"}, {"frequency_cm-1": 69, "symmetry": "A′", "area_percent_of_strongest": 100, "kinetic_energy_and_motion": "In 47%, F 37%, Sn 16%"}, {"frequency_cm-1": 99, "symmetry": "A′", "area_percent_of_strongest": 21, "kinetic_energy_and_motion": "F 46%, Sn 30%, In 24%"}, {"frequency_cm-1": 119, "symmetry": "A″", "area_percent_of_strongest": 2, "kinetic_energy_and_motion": "F 77%, In 22%"}, {"frequency_cm-1": 124, "symmetry": "A′", "area_percent_of_strongest": 4, "kinetic_energy_and_motion": "F 68%, In 24%"}, {"frequency_cm-1": 185, "symmetry": "A′", "area_percent_of_strongest": 4, "kinetic_energy_and_motion": "F 71%, Sn 16%"}, {"frequency_cm-1": 203, "symmetry": "A″", "area_percent_of_strongest": "<1", "kinetic_energy_and_motion": "F 99%"}, {"frequency_cm-1": 217, "symmetry": "A′", "area_percent_of_strongest": 2, "kinetic_energy_and_motion": "F 80%"}, {"frequency_cm-1": 254, "symmetry": "A′", "area_percent_of_strongest": 4, "kinetic_energy_and_motion": "F 74%, Sn 25%"}, {"frequency_cm-1": 345, "symmetry": "A″", "area_percent_of_strongest": 1, "kinetic_energy_and_motion": "F 100%; stretches Sn–F"}, {"frequency_cm-1": 350, "symmetry": "A′", "area_percent_of_strongest": 9, "kinetic_energy_and_motion": "F 94%; stretches Sn–F"}, {"frequency_cm-1": 400, "symmetry": "A′", "area_percent_of_strongest": 5, "kinetic_energy_and_motion": "F 91%; stretches Sn–F"}], "optical_modes_by_where_symmetry_allows_them": {"Raman and infrared": "8A′ + 4A″"}, "mean_electronic_permittivity": 4.31}, "ground_state": {"method": "r²SCAN+rVV10", "program": "dft", "energy_above_hull_meV_per_atom": 97, "magnetic_order": "none"}, "notes_on_the_results": {"notes": ["The line at 59 cm⁻¹ is 97% as strong as the strongest, so a small error could make them change places.", "In the vibration at 69 cm⁻¹, with the largest move of an atom taken as 0.1 Å, the first-order changes of length include −0.01 to +0.07 Å for In–F (2.28 to 2.62 Å long, and changing most at 2.62).", "For the three strongest lines, the sites with at least 15% of the kinetic energy are: In (47%), F3 (17%) and Sn (16%) in the A′ line at 69 cm⁻¹; Sn (57%) and In (38%) in the A″ line at 59 cm⁻¹; F2 (39%), Sn (30%) and In (24%) in the A′ line at 99 cm⁻¹. An element's sites are numbered in the structure's order.", "With a least direct gap of only 2.94 eV in r²SCAN+rVV10, the Raman strengths are rough, and in our test a gap of 1.2 eV gave ZnO the wrong strongest line. They grow fast as a gap narrows, so any error in the gap shows in them, and a laser of 2.33 eV that is near the real gap, or above it, gives other strengths, by resonance.", "Polar modes are given at their transverse frequencies, with only the Raman area that is scattered within about 15 cm⁻¹ of those. Their longitudinal and oblique waves scatter at other frequencies, up to 479 cm⁻¹, and are left out of the lines, the total and the shares.", "Its harmonic spectrum, by frozen waves, has a mode of 31i cm⁻¹ at q = (0, 1/2, 1/2), so the crystal may distort at 0 K, and all of this is for the undistorted structure.", "The remaining notes are on the crystal's structure and ground state.", "The crystal's relaxation began in space group P1 with 5 atoms in the primitive cell, and ended within 0.03 Å of the higher symmetry of space group Cm."]}, "run_times": {"this_property": ["r²SCAN+rVV10 finite-difference Γ-point phonons with their ground state (5 atoms, 168 k-points): 52 s on 16 vCPUs (AMD EPYC).", "r²SCAN DFPT permittivity and Born charges with their ground state (5 atoms, 168 k-points, further k-points of its own for the field's response): 34 s on 4 vCPUs (Intel Xeon Platinum 8488C).", "r²SCAN DFPT Raman tensors and χ⁽²⁾ with their ground state (5 atoms, 120 k-points, further k-points of its own for the field's response): 41 s on 16 vCPUs (Intel Xeon).", "Together these used 27 vCPU-minutes."]}}